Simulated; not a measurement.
{"formula": "LiAgSc2Se4", "space_group": "P2/m", "property": "spin–orbit splittings at the band edges", "method": {"name": "r²SCAN with spin–orbit coupling", "program": "dft", "known_error": "In our tests on 11 semiconductors with no atom heavier than tellurium, r²SCAN's split-off energies were typically 5% under the measured ones (in Carrier and Wei, arXiv:cond-mat/0403409), while its gaps are usually too narrow, and its spin splittings have had only one test against measurement (Sakano et al., arXiv:1205.3005)."}, "notes": ["The bands, and so the gap, were made self-consistent with spin–orbit coupling, with no atom moved.", "The crystal has an inversion, which with time reversal keeps every level twofold, so no band's spins are split.", "Coordinates of k are in the reciprocal axes of the conventional cell.", "The remaining notes are on the crystal's structure and ground state.", "r²SCAN puts Cu's and Ag's filled d levels too high, so such a compound's gap is typically 0.6 to 1.1 eV too narrow, and can close."], "structure": {"cell": {"a": 6.751, "b": 3.902, "c": 6.903, "beta": 109.06}, "sites": [["Li", "1a", 0, 0, 0], ["Ag", "1e", 0.5, 0.5, 0], ["Sc", "1f", 0, 0.5, 0.5], ["Sc", "1g", 0.5, 0, 0.5], ["Se", "2m", 0.242, 0, 0.7331], ["Se", "2n", 0.2525, 0.5, 0.2651]], "relaxed_in": "r²SCAN", "starting_structure": "a calculated one from the Alexandria database"}, "values": {"r²SCAN_gap_without_the_coupling_eV": 1.24, "r²SCAN_gap_with_the_coupling_eV": 1.16, "valence_top_at": "zone-boundary point k = (0, 0, 0.5)", "conduction_bottom_at": "zone-boundary point k = (0.5, 0.5, −0.5)", "valence_spin_splitting_meV": 0, "valence_spin_splitting_coefficient_α_eV_Å": 0, "conduction_spin_splitting_meV": 0, "conduction_spin_splitting_coefficient_α_eV_Å": 0}, "ground_state": {"method": "r²SCAN", "program": "dft", "energy_above_hull_meV_per_atom": 21, "magnetic_order": "none"}, "notes_on_the_results": {"notes": ["Without the coupling, neither edge is a threefold level that lies clear of the other bands, so no split-off energy is given."]}, "run_times": {"this_property": ["r²SCAN+SOC single point with band energies (8 atoms, 54 k-points, with a search for the band edges over many further k-points): 5 s on 16 vCPUs (AMD EPYC)."]}}